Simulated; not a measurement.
{"reaction": "SrCp2 + HF → SrCpF + CpH", "what": "Exchange of Cp in bis(cyclopentadienyl)strontium with HF, in the gas", "ligands": {"Cp": "cyclopentadienyl"}, "about": "Each species is calculated as one uncharged molecule in vacuum, in its lowest form found, whatever its form in a real solid, liquid or vapour. Molecules are chosen to fill series, and some have never been made.", "series": ["Exchange of Cp in MCp2 with HF, in the gas", "Exchange of Cp in SrCp2 with a co-reactant, in the gas"], "method": {"program": "The DFT code, in Gaussian basis sets, with all electrons and scalar relativity (X2C).", "structures": "Shapes, conformers and spins were searched with the learned potential OrbMol-v2. The lowest few of each spin were then relaxed in PBE0-D3(BJ), which also gave the harmonic vibrations. That used x2c-TZVPPall on C and H, and the energies' basis on other atoms.", "energies": "Single points on those structures, each with a search for lower electronic states, in x2c-TZVPPall (quadruple zeta from K on) with added diffuse functions, and with no counterpoise correction. Open shells are unrestricted, and so is a singlet where that lowers it. Each species has the spin that is lowest in ωB97M-V, which is the main method. ωB97M(2) is a double hybrid.", "CCSD(T)": "On restricted Hartree–Fock orbitals, in x2c-TZVPPall, plus MP2's change on going to x2c-QZVPPall with added diffuse functions. Hf to Hg instead have cc-pwCVTZ-PP and cc-pwCVQZ-PP, with core potentials. The valence is correlated, with any shells just under it, and the rest is frozen. It isn't extrapolated to a complete basis.", "thermal_terms": "An ideal gas at 1 bar, of rigid rotors with PBE0-D3(BJ)'s unscaled harmonic vibrations. The entropy of modes under about 100 cm⁻¹ is damped by Grimme's formula. Only one conformer counts, so entropies and free energies of floppy molecules are rough. All the methods share these terms, and the spin–orbit shift.", "charges_and_bond_orders": "Intrinsic charges and spin populations come from the DFT code's own form of intrinsic atomic orbitals, and bond orders are Wiberg–Mayer indices in similar orbitals.", "spin_orbit_coupling": "Its shift is that of self-consistent two-component PBE0, in a triple-zeta basis with spin–orbit core potentials on heavy atoms. A light degenerate radical has its first-order lowering instead, and a free F, Cl or Br atom has its hydride's shift plus that lowering (an atom's from the DFT code's built-in PBE atom)."}, "check_against_measurements": "This reaction counts as unchecked, as the check had too few cases like it. On 30 measured exchange enthalpies (nearly all the mean, per ligand, of replacing all of a centre's halides, methyls or hydrides with HF or water), ωB97M-V is off by a mean of 5 kJ/mol (11%), and passes the marks that were set beforehand.", "check_of_the_search": "Of 139 random reactions that were searched again, with 2.5 times the effort and other random starts, 0 of 263 species and 2 of 32 saddles came out over 4 kJ/mol lower. The largest fall in a barrier was 41 kJ/mol (13%). The reaction enthalpies moved by a mean of 0.1 kJ/mol (0.04%). That leaves out 1 whose repeat hadn't ended.", "products_less_reactants": {"enthalpy_at_298_K_kJ_per_mol": {"ωB97M-V": 0.9, "PBE0-D3(BJ)": 3.4, "r²SCAN-D4": -3.6, "ωB97M(2)": 5.4, "CCSD(T)": 8.8}, "agreement": "The 5 values leave its sign open, as at least one is within 4 kJ/mol of zero. They span 12 kJ/mol.", "its_parts_kJ_per_mol": {"ωB97M-V electronic energy": 0.1, "spin–orbit shift": 0.0, "PBE0-D3(BJ) zero-point energy": 5.0, "heating to 298 K": -4.2}, "PBE0-D3(BJ)_entropy_at_298_K_J_per_mol_K": 22, "ωB97M-V_Gibbs_energy_at_1_bar_kJ_per_mol": {"298 K": -6, "500 K": -10, "700 K": -15}, "D3(BJ)_dispersion's_part_of_PBE0's_value_kJ_per_mol": 6.1}, "barrier": {"path": "One step, in the reactant's spin, in which one molecule of the co-reactant binds to the centre, and passes a hydrogen to the leaving ligand's donor atom. No other mechanism was searched, and one may be faster. Any complex of the two reactants isn't calculated here. Where a Lewis acid meets a base such as NH3 or H2O, the barrier from their complex can be higher by 100 kJ/mol or more.", "search": "It's the lowest found in 24 tries with the learned potential OrbMol-v2, refined in PBE0-D3(BJ). Only the potential's own saddle, which lies close by, was followed downhill to both sides.", "check_against_measurements": "This kind of step is unchecked, as the check had no such case. A check on 9 measured activation energies (of β-hydride elimination from alkyls of B, Al and Ga, and of the decay of SiH4, Si2H6 and GeH4) missed its marks, as only 5 gave a saddle in PBE0. With ωB97M-V added for such saddles, 9 of the same cases give one, and ωB97M-V is off by a mean of 10 kJ/mol (6.3%), and most on Si2H6, whose saddle lies under its products. Its changes between like molecules are 83% off, and too few are clear for a verdict.", "notes": ["The saddle lies below the separate reactants, which first bind to each other.", "In enthalpy the saddle lies below the separate products, so parting those takes more than this barrier."], "from_the_separate_reactants_to_the_saddle_without_tunnelling": {"enthalpy_at_298_K_kJ_per_mol": {"ωB97M-V": -35.2, "PBE0-D3(BJ)": -42.9, "r²SCAN-D4": -59.1, "ωB97M(2)": -32.7, "CCSD(T)": -31.4}, "agreement": "The 5 values agree on its sign. They span 28 kJ/mol, or 79% of ωB97M-V's.", "its_parts_kJ_per_mol": {"ωB97M-V electronic energy": -27.3, "spin–orbit shift": 0.0, "PBE0-D3(BJ) zero-point energy": -3.2, "heating to 298 K": -4.7}, "PBE0-D3(BJ)_entropy_at_298_K_J_per_mol_K": -131, "ωB97M-V_Gibbs_energy_at_1_bar_kJ_per_mol": {"298 K": 4, "500 K": 32, "700 K": 60}, "D3(BJ)_dispersion's_part_of_PBE0's_value_kJ_per_mol": -7.4}, "saddle_in_PBE0-D3(BJ)": {"imaginary_wavenumber_cm⁻¹": 832, "breaking": [{"bond": "F–H", "length_Å": 1.226, "order": 0.33}, {"bond": "Sr–C", "length_Å": 3.001, "order": 0.0}], "forming": [{"bond": "C–H", "length_Å": 1.347, "order": 0.46}, {"bond": "Sr–F", "length_Å": 2.351, "order": 0.12}], "moving_hydrogen's_intrinsic_charge_e": 0.32, "centre's_intrinsic_charge_e": 1.9, "atoms_Å": "Sr 0.000 0.000 0.000; C 1.907 1.207 -1.635; C 2.309 1.500 -0.316; C 2.728 0.297 0.290; C 2.580 -0.740 -0.654; C 2.073 -0.176 -1.844; H 1.563 1.923 -2.368; H 2.340 2.482 0.136; H 3.133 0.194 1.288; H 2.855 -1.776 -0.508; H 1.885 -0.706 -2.768; C -3.000 -0.078 0.043; C -2.677 1.315 -0.182; C -2.074 1.440 -1.413; C -2.048 0.147 -2.036; C -2.635 -0.758 -1.182; H -3.884 -0.368 0.606; H -2.866 2.115 0.520; H -1.688 2.353 -1.846; H -1.638 -0.069 -3.014; H -2.786 -1.811 -1.375; F -1.277 -0.875 1.769; H -2.168 -0.524 1.004"}}, "rates": {"method": "Transition-state theory for this one path, with no tunnelling or recrossing, for a free precursor molecule in 100 Pa of the co-reactant. It's capped where the step or its reverse would outrun the collisions of hard spheres 5 Å across. Where the two bind by over about 90 kJ/mol, most of the precursor can be held as their complex, and reacts more slowly than this. It's the forward rate alone, in the high-pressure limit, so a small molecule at a reactor's pressure can be far slower, and a surface far faster. The rates aren't checked against measurements, and an error of 10 kJ/mol changes one 8-fold at 300 °C. The methods share their entropies, whose error can be tenfold too, and isn't in the spread.", "200 °C": {"log10_of_the_rate_per_s": {"ωB97M-V": 6.9, "PBE0-D3(BJ)": 6.9, "r²SCAN-D4": 6.9, "ωB97M(2)": 6.6, "CCSD(T)": 6.5}, "spread_across_methods_in_powers_of_ten": 0.5, "at the cap that the reactants' meeting sets": ["PBE0-D3(BJ)", "r²SCAN-D4"], "in_ωB97M-V": {"set_by": "the saddle", "ΔH_kJ_per_mol": -36, "log10_of_the_prefactor_of_exp(−ΔH/RT)_per_s": 2.9}}, "300 °C": {"log10_of_the_rate_per_s": {"ωB97M-V": 6.2, "PBE0-D3(BJ)": 6.9, "r²SCAN-D4": 6.9, "ωB97M(2)": 6.0, "CCSD(T)": 5.9}, "spread_across_methods_in_powers_of_ten": 1.0, "at the cap that the reactants' meeting sets": ["PBE0-D3(BJ)", "r²SCAN-D4"], "in_ωB97M-V": {"set_by": "the saddle", "ΔH_kJ_per_mol": -36, "log10_of_the_prefactor_of_exp(−ΔH/RT)_per_s": 2.9}}, "400 °C": {"log10_of_the_rate_per_s": {"ωB97M-V": 5.8, "PBE0-D3(BJ)": 6.4, "r²SCAN-D4": 6.9, "ωB97M(2)": 5.6, "CCSD(T)": 5.5}, "spread_across_methods_in_powers_of_ten": 1.4, "at the cap that the reactants' meeting sets": ["r²SCAN-D4"], "in_ωB97M-V": {"set_by": "the saddle", "ΔH_kJ_per_mol": -36, "log10_of_the_prefactor_of_exp(−ΔH/RT)_per_s": 3.0}}}, "species": [{"species": "SrCp2", "name": "bis(cyclopentadienyl)strontium", "formula": "C10H10Sr", "spin": "singlet", "starts_relaxed": {"by the learned potential": 32, "by DFT, until clearly higher": 1}, "in_PBE0-D3(BJ)": {"bonds_to_the_centre": [{"ligand": "Cp", "count": 2, "binds": "by 5 of its 5 possible donor atoms", "distances_Å": {"Sr–C": [2.783, 2.783, 2.783, 2.784, 2.784]}, "sum_of_those_bonds'_orders": 0.35, "ligand's_intrinsic_charge_e": -0.96}], "angles_degrees": {"Cp–Sr–Cp": [178]}, "centre's_charge_e": {"intrinsic": 1.91, "Bader": 1.53}, "dipole_moment_D": 0.21, "highest_filled_level_eV": -6.09, "orbital_gap_eV": 5.17, "zero_point_energy_kJ_per_mol": 434.3, "entropy_at_298_K_J_per_mol_K": 426, "strongest_harmonic_infrared_bands_[cm⁻¹,km/mol]": [[276, 85], [770, 461], [1034, 97], [1160, 5], [3228, 41]], "atoms_Å": "Sr 0.000 0.000 0.000; C 2.584 0.719 -0.744; C 2.500 1.054 0.623; C 2.423 -0.145 1.362; C 2.460 -1.221 0.452; C 2.560 -0.688 -0.850; H 2.699 1.415 -1.563; H 2.539 2.053 1.036; H 2.394 -0.226 2.441; H 2.464 -2.271 0.710; H 2.653 -1.258 -1.764; C -2.542 -0.813 0.788; C -2.557 0.590 0.925; C -2.505 1.154 -0.366; C -2.458 0.100 -1.301; C -2.481 -1.117 -0.588; H -2.615 -1.531 1.594; H -2.646 1.137 1.854; H -2.548 2.209 -0.601; H -2.458 0.205 -2.378; H -2.500 -2.107 -1.021"}}, {"species": "HF", "name": "hydrogen fluoride", "formula": "HF", "smiles": "F", "spin": "singlet"}, {"species": "SrCpF", "name": "(cyclopentadienyl)fluorostrontium", "formula": "C5H5FSr", "spin": "singlet", "starts_relaxed": {"by the learned potential": 24, "by DFT, until clearly higher": 1}, "in_PBE0-D3(BJ)": {"bonds_to_the_centre": [{"ligand": "Cp", "count": 1, "binds": "by 5 of its 5 possible donor atoms", "distances_Å": {"Sr–C": [2.788, 2.788, 2.789, 2.789, 2.789]}, "sum_of_those_bonds'_orders": 0.34, "ligand's_intrinsic_charge_e": -0.96}, {"ligand": "F", "count": 1, "distances_Å": {"Sr–F": 2.123}, "bond_order": 0.26, "relaxed_force_constant_N_per_m": 202, "ligand's_intrinsic_charge_e": -0.97}], "angles_degrees": {"Cp–Sr–F": [180]}, "centre's_charge_e": {"intrinsic": 1.92, "Bader": 1.62}, "dipole_moment_D": 1.08, "highest_filled_level_eV": -6.4, "orbital_gap_eV": 5.18, "zero_point_energy_kJ_per_mol": 220.4, "entropy_at_298_K_J_per_mol_K": 349, "strongest_harmonic_infrared_bands_[cm⁻¹,km/mol]": [[235, 21], [469, 193], [773, 216], [1033, 55], [3227, 23]], "atoms_Å": "Sr 0.000 0.000 0.000; C 0.896 1.886 -1.848; C -0.492 2.114 -1.749; C -1.157 1.012 -2.326; C -0.180 0.102 -2.781; C 1.089 0.643 -2.486; H 1.676 2.571 -1.542; H -0.963 3.004 -1.353; H -2.227 0.909 -2.449; H -0.370 -0.819 -3.314; H 2.042 0.207 -2.753; F -0.041 -0.965 1.890"}}, {"species": "CpH", "name": "cyclopentadiene", "formula": "C5H6", "smiles": "C1=CCC=C1", "spin": "singlet"}], "run_times": ["search over shapes, conformers and spins, with the learned potential OrbMol-v2, 4 runs (2 to 21 atoms): 10 to 96 s each on 4 vCPUs (AMD EPYC, Intel Xeon).", "PBE0-D3(BJ) relaxations and vibrations, in the DFT code, 2 runs (12 to 21 atoms): 110 to 288 s each on 8 vCPUs (AMD EPYC).", "single points in four functionals, with PBE0's charges and bond orders, in the DFT code, 2 runs (12 to 21 atoms): 106 to 220 s each on 8 vCPUs (AMD EPYC).", "PBE0-D3(BJ) relaxations and vibrations, in the DFT code, 2 runs (2 to 11 atoms): 4 to 23 s each on 4 vCPUs (AMD EPYC).", "single points in four functionals, with PBE0's charges and bond orders, in the DFT code, 2 runs (2 to 11 atoms): 9 to 40 s each on 4 vCPUs (AMD EPYC).", "PBE0 single points without and with spin–orbit coupling, in the DFT code, 2 runs (21 to 23 atoms): 17 to 26 s each on 8 vCPUs (AMD EPYC).", "CCSD(T) in a triple-zeta basis, and MP2 in a quadruple-zeta one, in the DFT code (21 atoms): 774 s on 32 vCPUs (AMD EPYC).", "PBE0 single points without and with spin–orbit coupling, in the DFT code, 3 runs (2 to 12 atoms): 3 to 12 s each on 4 vCPUs (AMD EPYC).", "CCSD(T) in a triple-zeta basis, and MP2 in a quadruple-zeta one, in the DFT code (2 atoms): 3 s on 4 vCPUs (AMD EPYC).", "CCSD(T) in a triple-zeta basis, and MP2 in a quadruple-zeta one, in the DFT code (12 atoms): 131 s on 16 vCPUs (AMD EPYC).", "CCSD(T) in a triple-zeta basis, and MP2 in a quadruple-zeta one, in the DFT code (11 atoms): 24 s on 8 vCPUs (AMD EPYC).", "search for the saddle point, with the learned potential OrbMol-v2 (23 atoms): 403 s on 4 vCPUs (AMD EPYC).", "PBE0-D3(BJ) saddle search and vibrations, in the DFT code (23 atoms): 145 s on 16 vCPUs (AMD EPYC).", "single points in four functionals, with PBE0's charges and bond orders, in the DFT code (23 atoms): 141 s on 16 vCPUs (AMD EPYC).", "CCSD(T) in a triple-zeta basis, and MP2 in a quadruple-zeta one, in the DFT code (23 atoms): 52 s on one H200."]}